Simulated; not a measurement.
{"series": "The Al–Pt system: Hall coefficients", "what_changes": "the structure, and the share of Pt where the formulas differ", "about": "These values are gathered from the members' own records, and the series may have further members that aren't given here. A pair of members is compared in the methods that have both. The methods disagree on it if two put it in opposite orders, each by more than any stated margin, and it's otherwise too close to tell if one is within that margin. Signs are counted likewise. A percentage is null where the mean size is within the margin. Agreement between methods doesn't show that they're right.", "quantities": [{"quantity": "the mean weak-field Hall coefficient at 295 K, for equal mean free paths, in 1e-10 m³/C", "methods_and_checks": ["Plane-wave PAW DFT, on perfect crystals at zero pressure, some of which may really be disordered, or stable only at another pressure or temperature. The main method is r²SCAN. Every method takes the main one's 0 K lattice. The transport is semiclassical, and the scattering isn't calculated: all states are assumed to have equal paths. The mean is a third of the Hall tensor's trace, and is negative for electrons. Our Hall coefficients missed their lab check, which was fixed beforehand for equal paths. In 15 nonmagnetic compounds at room temperature, two of them silicides and none an aluminide, the main method's differed from the measured ones by a median 59%, with one sign wrong, and 5 of 14 elements' signs were wrong too. For equal times the compounds' differed by 57%, with no sign wrong. With the phonons' own scattering they differed by 39%, with no sign wrong, in the 14 that gave a value. Most of the measurements are of films or were read off figures, and three doubtful ones were left out. Other studies of three of our worst misses, which we looked for only afterwards, differ from those used by up to tenfold and lie nearer to ours, so these figures may overstate our errors up to twofold."], "members": [{"member": "PtAl2 (Fm-3m)", "note": "In HSE06 the program warned of a possible lower state, with a gap or unpaired spins, though true metals can get that warning too. None was searched for.", "r²SCAN": 0.518, "PBEsol": 0.511, "LAK": 0.517, "HSE06": 0.521, "r²SCAN with spin–orbit coupling": 0.559}, {"member": "Pt2Al3 (P-3m1)", "note": "In HSE06 the program warned of a possible lower state, with a gap or unpaired spins, though true metals can get that warning too. None was searched for.", "r²SCAN": 4.36, "PBEsol": 4.36, "LAK": 4.37, "HSE06": 4.35, "r²SCAN with spin–orbit coupling": 4.42}, {"member": "PtAl (P2_13)", "r²SCAN": 15.1, "PBEsol": 15.7, "LAK": 15.3, "HSE06": 15.6, "r²SCAN with spin–orbit coupling": 18.9}, {"member": "Pt5Al3 (Pbam)", "note": "In HSE06 the program warned of a possible lower state, with a gap or unpaired spins, though true metals can get that warning too. None was searched for.", "r²SCAN": -5.62, "PBEsol": -5.6, "LAK": -5.6, "HSE06": -5.73, "r²SCAN with spin–orbit coupling": -5.2}, {"member": "Pt2Al (Pmma)", "note": "The mean Hall coefficient's sign depends on the scattering: r²SCAN's for equal paths is the opposite of that for equal times, and so may be wrong. In r²SCAN its bands' parts of the mean Hall coefficient for equal paths nearly cancel, so unequal scattering could change even its sign.", "r²SCAN": 5.46, "PBEsol": 3.8, "LAK": 3.2, "HSE06": 7.4, "r²SCAN with spin–orbit coupling": 16.4}, {"member": "Pt2Al (Pnma)", "note": "For a field along at least one axis, the Hall coefficient's sign depends on the scattering. In r²SCAN its bands' parts of the mean Hall coefficient for equal paths nearly cancel, so unequal scattering could change even its sign.", "r²SCAN": 1.07, "PBEsol": 1.11, "LAK": 1.25, "HSE06": 1.2, "r²SCAN with spin–orbit coupling": 1.94}, {"member": "Pt3Al (I4/mcm)", "note": "In HSE06 the program warned of a possible lower state, with a gap or unpaired spins, though true metals can get that warning too. None was searched for. Its lattice has imaginary harmonic phonons at 295 K in r²SCAN, of up to 4.5i meV. Whether the real crystal keeps this structure wasn't calculated. In r²SCAN the program warned that its phonons hadn't converged with their meshes. For a field along at least one axis, the Hall coefficient's sign depends on the scattering. In r²SCAN its bands' parts of the mean Hall coefficient for equal paths nearly cancel, so unequal scattering could change even its sign.", "r²SCAN": 0.002, "PBEsol": -0.282, "LAK": -0.062, "HSE06": -0.023, "r²SCAN with spin–orbit coupling": -0.345}, {"member": "Pt3Al (P4/mbm)", "note": "In HSE06 the program warned of a possible lower state, with a gap or unpaired spins, though true metals can get that warning too. None was searched for. The mean Hall coefficient's sign depends on the scattering: r²SCAN's for equal paths is the opposite of that for equal times, and so may be wrong. In r²SCAN its bands' parts of the mean Hall coefficient for equal paths nearly cancel, so unequal scattering could change even its sign.", "r²SCAN": -0.927, "PBEsol": -1.0, "LAK": -0.928, "HSE06": -1.07, "r²SCAN with spin–orbit coupling": -0.018}, {"member": "Pt3Al (Pm-3m)", "note": "In HSE06 the program warned of a possible lower state, with a gap or unpaired spins, though true metals can get that warning too. None was searched for. Its lattice has imaginary harmonic phonons at 295 K in r²SCAN, PBEsol and RPBE, of up to 4.3i meV. Whether the real crystal keeps this structure wasn't calculated.", "r²SCAN": 1.96, "PBEsol": 1.94, "LAK": 2.08, "HSE06": 1.96, "r²SCAN with spin–orbit coupling": 2.17}], "agreement": {"margin": 0.05, "all methods": {"on_each_member's_sign": {"agree": 7, "disagree": 0, "too_close_to_tell": 2}, "on_each_pair's_order": {"agree": 34, "disagree": 2}}, "PBEsol against r²SCAN": {"on_each_member's_sign": {"agree": 8, "disagree": 0, "too_close_to_tell": 1}, "on_each_pair's_order": {"agree": 35, "disagree": 1}, "mean_difference": -0.154, "mean_absolute_difference_as_percent_of_the_mean_size": 7.7, "mean_absolute_difference_in_changes_between_members_as_percent_of_their_mean_size": 9.1}, "LAK against r²SCAN": {"on_each_member's_sign": {"agree": 8, "disagree": 0, "too_close_to_tell": 1}, "on_each_pair's_order": {"agree": 35, "disagree": 1}, "mean_difference": -0.2, "mean_absolute_difference_as_percent_of_the_mean_size": 8.2, "mean_absolute_difference_in_changes_between_members_as_percent_of_their_mean_size": 9.7}, "HSE06 against r²SCAN": {"on_each_member's_sign": {"agree": 8, "disagree": 0, "too_close_to_tell": 1}, "on_each_pair's_order": {"agree": 36, "disagree": 0}, "mean_difference": 0.254, "mean_absolute_difference_as_percent_of_the_mean_size": 8.2, "mean_absolute_difference_in_changes_between_members_as_percent_of_their_mean_size": 9.3}, "r²SCAN with spin–orbit coupling against r²SCAN": {"on_each_member's_sign": {"agree": 7, "disagree": 0, "too_close_to_tell": 2}, "on_each_pair's_order": {"agree": 35, "disagree": 1}, "mean_difference": 1.88, "mean_absolute_difference_as_percent_of_the_mean_size": 50.3, "mean_absolute_difference_in_changes_between_members_as_percent_of_their_mean_size": 52.4}}}, {"quantity": "the mean weak-field Hall coefficient at 295 K, for equal relaxation times, in 1e-10 m³/C", "methods_and_checks": ["Plane-wave PAW DFT, on perfect crystals at zero pressure, some of which may really be disordered, or stable only at another pressure or temperature. The main method is r²SCAN. Every method takes the main one's 0 K lattice. The transport is semiclassical, and the scattering isn't calculated: all states are assumed to have equal times. The mean is a third of the Hall tensor's trace, and is negative for electrons. Our Hall coefficients missed their lab check, which was fixed beforehand for equal paths. In 15 nonmagnetic compounds at room temperature, two of them silicides and none an aluminide, the main method's differed from the measured ones by a median 59%, with one sign wrong, and 5 of 14 elements' signs were wrong too. For equal times the compounds' differed by 57%, with no sign wrong. With the phonons' own scattering they differed by 39%, with no sign wrong, in the 14 that gave a value. Most of the measurements are of films or were read off figures, and three doubtful ones were left out. Other studies of three of our worst misses, which we looked for only afterwards, differ from those used by up to tenfold and lie nearer to ours, so these figures may overstate our errors up to twofold."], "members": [{"member": "PtAl2 (Fm-3m)", "note": "In HSE06 the program warned of a possible lower state, with a gap or unpaired spins, though true metals can get that warning too. None was searched for.", "r²SCAN": 1.03, "PBEsol": 1.05, "LAK": 1.03, "HSE06": 0.984, "r²SCAN with spin–orbit coupling": 0.988}, {"member": "Pt2Al3 (P-3m1)", "note": "In HSE06 the program warned of a possible lower state, with a gap or unpaired spins, though true metals can get that warning too. None was searched for.", "r²SCAN": 4.68, "PBEsol": 4.63, "LAK": 4.75, "HSE06": 4.54, "r²SCAN with spin–orbit coupling": 4.56}, {"member": "PtAl (P2_13)", "r²SCAN": 4.9, "PBEsol": 5.55, "LAK": 4.88, "HSE06": 3.96, "r²SCAN with spin–orbit coupling": 3.46}, {"member": "Pt5Al3 (Pbam)", "note": "In HSE06 the program warned of a possible lower state, with a gap or unpaired spins, though true metals can get that warning too. None was searched for.", "r²SCAN": -3.85, "PBEsol": -3.88, "LAK": -3.9, "HSE06": -3.83, "r²SCAN with spin–orbit coupling": -3.35}, {"member": "Pt2Al (Pmma)", "note": "The mean Hall coefficient's sign depends on the scattering: r²SCAN's for equal paths is the opposite of that for equal times, and so may be wrong. In r²SCAN its bands' parts of the mean Hall coefficient for equal paths nearly cancel, so unequal scattering could change even its sign.", "r²SCAN": -7.75, "PBEsol": -11.8, "LAK": -9.2, "HSE06": -10.1, "r²SCAN with spin–orbit coupling": -1.82}, {"member": "Pt2Al (Pnma)", "note": "For a field along at least one axis, the Hall coefficient's sign depends on the scattering. In r²SCAN its bands' parts of the mean Hall coefficient for equal paths nearly cancel, so unequal scattering could change even its sign.", "r²SCAN": 2.61, "PBEsol": 2.62, "LAK": 2.76, "HSE06": 2.46, "r²SCAN with spin–orbit coupling": 3.59}, {"member": "Pt3Al (I4/mcm)", "note": "In HSE06 the program warned of a possible lower state, with a gap or unpaired spins, though true metals can get that warning too. None was searched for. Its lattice has imaginary harmonic phonons at 295 K in r²SCAN, of up to 4.5i meV. Whether the real crystal keeps this structure wasn't calculated. In r²SCAN the program warned that its phonons hadn't converged with their meshes. For a field along at least one axis, the Hall coefficient's sign depends on the scattering. In r²SCAN its bands' parts of the mean Hall coefficient for equal paths nearly cancel, so unequal scattering could change even its sign.", "r²SCAN": 1.25, "PBEsol": 0.932, "LAK": 1.21, "HSE06": 1.15, "r²SCAN with spin–orbit coupling": 0.897}, {"member": "Pt3Al (P4/mbm)", "note": "In HSE06 the program warned of a possible lower state, with a gap or unpaired spins, though true metals can get that warning too. None was searched for. The mean Hall coefficient's sign depends on the scattering: r²SCAN's for equal paths is the opposite of that for equal times, and so may be wrong. In r²SCAN its bands' parts of the mean Hall coefficient for equal paths nearly cancel, so unequal scattering could change even its sign.", "r²SCAN": 1.98, "PBEsol": 1.89, "LAK": 1.9, "HSE06": 1.6, "r²SCAN with spin–orbit coupling": 3.66}, {"member": "Pt3Al (Pm-3m)", "note": "In HSE06 the program warned of a possible lower state, with a gap or unpaired spins, though true metals can get that warning too. None was searched for. Its lattice has imaginary harmonic phonons at 295 K in r²SCAN, PBEsol and RPBE, of up to 4.3i meV. Whether the real crystal keeps this structure wasn't calculated.", "r²SCAN": 1.9, "PBEsol": 1.63, "LAK": 2.0, "HSE06": 1.85, "r²SCAN with spin–orbit coupling": 0.891}], "agreement": {"margin": 0.05, "all methods": {"on_each_member's_sign": {"agree": 9, "disagree": 0}, "on_each_pair's_order": {"agree": 27, "disagree": 8, "too_close_to_tell": 1}}, "PBEsol against r²SCAN": {"on_each_member's_sign": {"agree": 9, "disagree": 0}, "on_each_pair's_order": {"agree": 35, "disagree": 1}, "mean_difference": -0.459, "mean_absolute_difference_as_percent_of_the_mean_size": 18.3, "mean_absolute_difference_in_changes_between_members_as_percent_of_their_mean_size": 25.5}, "LAK against r²SCAN": {"on_each_member's_sign": {"agree": 9, "disagree": 0}, "on_each_pair's_order": {"agree": 35, "disagree": 1}, "mean_difference": -0.147, "mean_absolute_difference_as_percent_of_the_mean_size": 6.5, "mean_absolute_difference_in_changes_between_members_as_percent_of_their_mean_size": 9.0}, "HSE06 against r²SCAN": {"on_each_member's_sign": {"agree": 9, "disagree": 0}, "on_each_pair's_order": {"agree": 34, "disagree": 2}, "mean_difference": -0.46, "mean_absolute_difference_as_percent_of_the_mean_size": 13.9, "mean_absolute_difference_in_changes_between_members_as_percent_of_their_mean_size": 16.1}, "r²SCAN with spin–orbit coupling against r²SCAN": {"on_each_member's_sign": {"agree": 9, "disagree": 0}, "on_each_pair's_order": {"agree": 28, "disagree": 7, "too_close_to_tell": 1}, "mean_difference": 0.681, "mean_absolute_difference_as_percent_of_the_mean_size": 40.2, "mean_absolute_difference_in_changes_between_members_as_percent_of_their_mean_size": 51.0}}}, {"quantity": "the mean weak-field Hall coefficient at 295 K, for the phonons' own scattering, in 1e-10 m³/C", "methods_and_checks": ["Plane-wave PAW DFT, on perfect crystals at zero pressure, some of which may really be disordered, or stable only at another pressure or temperature. The main method is r²SCAN. The linearised Boltzmann equation was solved at 295 K, at each functional's own 0 K lattice and without spin–orbit coupling, with harmonic phonons and their couplings from density-functional perturbation theory. It leaves out thermal expansion, anharmonicity, defects and all other scattering. The mean is a third of the Hall tensor's trace, and is negative for electrons. Our Hall coefficients missed their lab check, which was fixed beforehand for equal paths. In 15 nonmagnetic compounds at room temperature, two of them silicides and none an aluminide, the main method's differed from the measured ones by a median 59%, with one sign wrong, and 5 of 14 elements' signs were wrong too. For equal times the compounds' differed by 57%, with no sign wrong. With the phonons' own scattering they differed by 39%, with no sign wrong, in the 14 that gave a value. Most of the measurements are of films or were read off figures, and three doubtful ones were left out. Other studies of three of our worst misses, which we looked for only afterwards, differ from those used by up to tenfold and lie nearer to ours, so these figures may overstate our errors up to twofold."], "members": [{"member": "PtAl2 (Fm-3m)", "note": "In HSE06 the program warned of a possible lower state, with a gap or unpaired spins, though true metals can get that warning too. None was searched for.", "r²SCAN": 1.3, "PBEsol": 1.32, "RPBE": 1.35}, {"member": "Pt2Al3 (P-3m1)", "note": "In HSE06 the program warned of a possible lower state, with a gap or unpaired spins, though true metals can get that warning too. None was searched for.", "r²SCAN": 4.99}, {"member": "PtAl (P2_13)", "note": "In r²SCAN the program puts the Hall tensor's numerical error at over 5%.", "r²SCAN": 1.22}, {"member": "Pt3Al (I4/mcm)", "note": "In HSE06 the program warned of a possible lower state, with a gap or unpaired spins, though true metals can get that warning too. None was searched for. Its lattice has imaginary harmonic phonons at 295 K in r²SCAN, of up to 4.5i meV. Whether the real crystal keeps this structure wasn't calculated. In r²SCAN the program warned that its phonons hadn't converged with their meshes. There's no value in r²SCAN."}, {"member": "Pt3Al (Pm-3m)", "note": "In HSE06 the program warned of a possible lower state, with a gap or unpaired spins, though true metals can get that warning too. None was searched for. Its lattice has imaginary harmonic phonons at 295 K in r²SCAN, PBEsol and RPBE, of up to 4.3i meV. Whether the real crystal keeps this structure wasn't calculated. There's no value in r²SCAN, PBEsol and RPBE."}]}, {"quantity": "the transverse magnetoresistance at 295 K, in 10 T and for a path of 10 nm, in %", "methods_and_checks": ["Plane-wave PAW DFT, on perfect crystals at zero pressure, some of which may really be disordered, or stable only at another pressure or temperature. The main method is r²SCAN. Every method takes the main one's 0 K lattice. The transport is semiclassical, and the scattering isn't calculated: all states are assumed to have equal paths. It's a mean over three axes at right angles, and has no lab check."], "members": [{"member": "PtAl2 (Fm-3m)", "note": "In HSE06 the program warned of a possible lower state, with a gap or unpaired spins, though true metals can get that warning too. None was searched for.", "r²SCAN": 0.35, "PBEsol": 0.36, "LAK": 0.35, "HSE06": 0.36, "r²SCAN with spin–orbit coupling": 0.2}, {"member": "Pt2Al3 (P-3m1)", "note": "In HSE06 the program warned of a possible lower state, with a gap or unpaired spins, though true metals can get that warning too. None was searched for.", "r²SCAN": 0.52, "PBEsol": 0.57, "LAK": 0.5, "HSE06": 0.52, "r²SCAN with spin–orbit coupling": 0.35}, {"member": "PtAl (P2_13)", "r²SCAN": 1.6, "PBEsol": 1.7, "LAK": 1.5, "HSE06": 1.5, "r²SCAN with spin–orbit coupling": 2.4}, {"member": "Pt5Al3 (Pbam)", "note": "In HSE06 the program warned of a possible lower state, with a gap or unpaired spins, though true metals can get that warning too. None was searched for.", "r²SCAN": 1.4, "PBEsol": 1.4, "LAK": 1.3, "HSE06": 1.4, "r²SCAN with spin–orbit coupling": 1.7}, {"member": "Pt2Al (Pmma)", "r²SCAN": 3.2, "PBEsol": 3.2, "LAK": 3.1, "HSE06": 3.5, "r²SCAN with spin–orbit coupling": 3.9}, {"member": "Pt2Al (Pnma)", "r²SCAN": 1.4, "PBEsol": 1.4, "LAK": 1.4, "HSE06": 1.4, "r²SCAN with spin–orbit coupling": 2.0}, {"member": "Pt3Al (I4/mcm)", "note": "In HSE06 the program warned of a possible lower state, with a gap or unpaired spins, though true metals can get that warning too. None was searched for. Its lattice has imaginary harmonic phonons at 295 K in r²SCAN, of up to 4.5i meV. Whether the real crystal keeps this structure wasn't calculated. In r²SCAN the program warned that its phonons hadn't converged with their meshes.", "r²SCAN": 1.6, "PBEsol": 1.4, "LAK": 1.6, "HSE06": 1.7, "r²SCAN with spin–orbit coupling": 0.8}, {"member": "Pt3Al (P4/mbm)", "note": "In HSE06 the program warned of a possible lower state, with a gap or unpaired spins, though true metals can get that warning too. None was searched for.", "r²SCAN": 2.9, "PBEsol": 2.7, "LAK": 2.7, "HSE06": 2.8, "r²SCAN with spin–orbit coupling": 1.9}, {"member": "Pt3Al (Pm-3m)", "note": "In HSE06 the program warned of a possible lower state, with a gap or unpaired spins, though true metals can get that warning too. None was searched for. Its lattice has imaginary harmonic phonons at 295 K in r²SCAN, PBEsol and RPBE, of up to 4.3i meV. Whether the real crystal keeps this structure wasn't calculated.", "r²SCAN": 0.65, "PBEsol": 0.71, "LAK": 0.69, "HSE06": 0.6, "r²SCAN with spin–orbit coupling": 0.62}], "agreement": {"margin": 0.01, "all methods": {"on_each_member's_sign": {"agree": 9, "disagree": 0}, "on_each_pair's_order": {"agree": 30, "disagree": 5, "too_close_to_tell": 1}}, "PBEsol against r²SCAN": {"on_each_member's_sign": {"agree": 9, "disagree": 0}, "on_each_pair's_order": {"agree": 32, "disagree": 0, "too_close_to_tell": 4}, "mean_difference": -0.02, "mean_absolute_difference_as_percent_of_the_mean_size": 4.6, "mean_absolute_difference_in_changes_between_members_as_percent_of_their_mean_size": 10.1}, "LAK against r²SCAN": {"on_each_member's_sign": {"agree": 9, "disagree": 0}, "on_each_pair's_order": {"agree": 34, "disagree": 0, "too_close_to_tell": 2}, "mean_difference": -0.0533, "mean_absolute_difference_as_percent_of_the_mean_size": 4.1, "mean_absolute_difference_in_changes_between_members_as_percent_of_their_mean_size": 7.6}, "HSE06 against r²SCAN": {"on_each_member's_sign": {"agree": 9, "disagree": 0}, "on_each_pair's_order": {"agree": 34, "disagree": 0, "too_close_to_tell": 2}, "mean_difference": 0.0178, "mean_absolute_difference_as_percent_of_the_mean_size": 4.8, "mean_absolute_difference_in_changes_between_members_as_percent_of_their_mean_size": 11.2}, "r²SCAN with spin–orbit coupling against r²SCAN": {"on_each_member's_sign": {"agree": 9, "disagree": 0}, "on_each_pair's_order": {"agree": 30, "disagree": 4, "too_close_to_tell": 2}, "mean_difference": 0.0278, "mean_absolute_difference_as_percent_of_the_mean_size": 33.4, "mean_absolute_difference_in_changes_between_members_as_percent_of_their_mean_size": 66.3}}}]}